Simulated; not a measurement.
{"material": "amorphous SiO₂/largely crystalline HfO₂ with an oxide layer of 50% Ge and 50% Li, at 3.6×10¹⁴ cations/cm²", "family": "thinner and thicker dipole layers between amorphous silica and largely crystalline hafnia", "design": {"dopant": "Li", "codopant": "Ge", "share": 50, "cations": 4}, "added_cations_1e14_per_cm2": {"Ge": 1.81, "Li": 1.81}, "method": "Learned potentials made this structure. NEP89 quenched the two films, and PET-MAD relaxed them, and then, with every mass set to 25 u, melted the middle of the stack at 5000 K, held it at 3200 K for 4.5 ps, cooled it to 1400 K in 9 ps and then to 100 K, and relaxed it. r²SCAN at 500 eV (PAW, Γ point, dipole correction) then relaxed it for up to 12 steps, towards 0.12 eV/Å. Atoms tagged 0 stayed where the potentials put them, and those tagged 2 moved as one body. The undoped stacks' and crystalline oxides' values were calculated beforehand in the DFT code, with the same PAW files. A threshold shift is the vacuum step of a blank, which is the same stack with a layer of HfO₂, less this stack's. The blank's layer has as many cations as this one. What HSE06 adds to the blank is taken from a blank with eight. No cell was tested for whether bonds still join the silica to the hafnia.", "check_against_measurements": "At this dose the method failed its check. With La, Al and Y, mean shifts from the blank were 0.165 V off, where predicting no shift gives 0.166, though the three came out in the measured order. From the stack with no layer, which wasn't the check's zero, they were 0.05 V off. The measured values were interpolated or scaled from other doses, and the other elements and quantities are unchecked at this one. No measured shift was compared for Ge. No measured shift was compared for Li.", "limits": "There is no silicon channel, gate metal or fixed charge, and the layer was put at the interface by hand. The potentials have no explicit long-range electrostatics. PET-MAD's energies favour large dipoles more than r²SCAN's do, so it probably exaggerates differences between layers. The slab's free faces can set its gap. The melt's height is fixed by an assumed volume for each oxide, which the added thickness mostly repeats.", "note": "This is one small glass. Its step scatters from glass to glass by 0.6 to 1.2 V, depending on the layer, so only the mean of many is a prediction. A state's shares are as the DFT code divides it among the atoms, and another division would give other shares.", "zero_of_the_shifts": "The blank only adds HfO₂ to HfO₂, which should shift nothing, yet its vacuum step lies 0.21 ± 0.05 V from that of the stack with no layer, for an unknown cause. So the zero of these shifts is unsure by about that much, and those from the blank were mostly more negative than the measured ones.", "threshold_shift_of_all_cells_V": {"mean": -0.476, "standard_error": 0.076, "cells": 126, "mean_from_the_stack_with_no_layer": -0.257}, "r2SCAN": {"vacuum_step_hafnia_less_silica_eV": -1.142, "slab_gap_eV": 3.919, "highest_filled_state_shares": {"Si": 0.0, "O": 0.95, "Hf": 0.04, "Ge": 0.0, "Li": 0.0}, "lowest_empty_state_shares": {"Si": 0.0, "O": 0.39, "Hf": 0.6, "Ge": 0.0, "Li": 0.0}, "threshold_shift_V": -0.417, "largest_force_left_eV_per_angstrom": 0.064, "dopants": {"Ge": {"effective_coordination_number": 4.31, "oxygen_bond_angstrom": 1.799, "share_of_its_oxygens_on_Si": 0.25, "share_of_its_oxygens_on_Hf": 0.75}, "Li": {"effective_coordination_number": 3.69, "oxygen_bond_angstrom": 2.079, "share_of_its_oxygens_on_Si": 0.62, "share_of_its_oxygens_on_Hf": 0.62}}, "Si_O_Si_bridges": 44, "oxygens_on_one_Si": 8, "O_O_bonds": 0}, "structure_from_the_learned_potentials": {"cell_angstrom": [10.5, 10.5, 27.0], "elements": "Si O Si O Si O Si Si O O O Si O Si O O O Si O O O O Si O Si O O O O Si O O O O O O Si Si Si Si Si O O O O O Si O O O O O O O O O Si O O O Si Si O O O Si O Si O O Si Si O O Hf Hf O O Hf O Hf O O O O Hf Hf O Hf O Hf O O Hf O O O O O Hf O Hf O O O O Hf O O O O Hf O O Hf O O Hf Hf O O Hf O Hf Hf O Hf O O O Hf O O O Hf O O O O O O Hf Hf O O O O Ge O Li Ge O Li", "tags": "010100001111110111111101100110010010111010000111100000100001010011010010121221122121122112221112211121211111221211112211122212121221221222121222111111111", "positions_angstrom": [[3.743, 9.258, 7.112], [2.029, 1.02, 12.466], [0.996, 9.025, 6.271], [3.781, 1.533, 10.654], [5.669, 6.847, 7.278], [3.729, 0.395, 7.326], [1.188, 6.043, 5.951], [9.689, 3.949, 5.72], [6.853, 0.688, 12.709], [1.297, 6.696, 12.759], [7.258, 5.148, 10.391], [8.695, 1.523, 9.128], [1.615, 7.803, 10.343], [1.506, 3.86, 10.595], [6.398, 7.084, 8.703], [5.858, 2.948, 14.15], [3.9, 6.487, 16.213], [5.867, 6.345, 13.972], [0.454, 4.676, 9.699], [8.711, 0.72, 10.552], [4.436, 0.688, 13.944], [1.237, 2.287, 10.341], [3.985, 4.706, 6.073], [9.373, 6.014, 12.181], [2.19, 1.084, 10.888], [5.349, 4.508, 5.147], [6.988, 3.467, 6.981], [8.452, 3.086, 9.531], [2.678, 8.862, 12.748], [10.188, 5.199, 8.386], [9.614, 4.097, 7.347], [0.168, 9.029, 11.989], [8.946, 6.193, 8.67], [3.477, 3.138, 6.311], [1.055, 4.224, 12.134], [4.702, 2.614, 8.393], [8.195, 7.137, 12.234], [9.787, 9.416, 13.279], [4.337, 2.899, 9.937], [4.295, 1.884, 7.008], [7.387, 3.576, 10.668], [2.595, 9.152, 5.963], [4.532, 5.652, 7.323], [8.241, 4.316, 5.015], [0.747, 9.041, 7.881], [3.138, 4.01, 10.234], [0.238, 5.477, 12.896], [7.984, 7.62, 10.696], [0.18, 9.078, 14.59], [8.18, 1.117, 5.976], [0.695, 7.567, 5.604], [9.844, 1.242, 7.986], [0.072, 10.287, 5.782], [0.232, 5.026, 5.134], [1.83, 10.338, 9.955], [2.716, 5.594, 5.548], [6.854, 4.629, 5.829], [5.634, 1.477, 6.196], [7.288, 1.22, 8.387], [5.788, 3.097, 10.686], [9.772, 1.103, 6.334], [8.261, 1.186, 12.072], [5.046, 8.304, 6.776], [3.22, 8.6, 8.505], [8.495, 8.407, 13.211], [7.641, 6.508, 9.575], [6.85, 6.189, 6.339], [1.781, 8.923, 9.174], [0.929, 5.877, 7.562], [10.278, 2.436, 5.536], [1.502, 8.092, 11.963], [7.044, 1.832, 6.891], [3.466, 9.694, 15.979], [3.005, 3.06, 19.973], [6.241, 1.051, 14.613], [1.756, 6.552, 21.559], [5.859, 4.807, 21.983], [9.198, 6.545, 16.278], [2.88, 10.291, 17.841], [0.609, 4.803, 21.985], [1.756, 3.054, 21.559], [7.072, 1.277, 18.269], [8.254, 3.054, 19.973], [1.357, 1.15, 14.968], [9.934, 3.026, 16.416], [9.668, 8.302, 20.455], [7.006, 3.055, 21.56], [9.072, 10.178, 16.373], [3.262, 3.118, 17.872], [0.612, 8.303, 21.979], [4.418, 8.306, 20.455], [5.533, 10.056, 20.169], [4.494, 3.752, 16.15], [0.173, 1.106, 16.581], [6.234, 10.143, 16.184], [0.611, 1.305, 21.982], [8.253, 6.558, 19.972], [9.631, 1.34, 18.378], [1.774, 4.564, 17.719], [5.094, 8.44, 16.332], [3.052, 4.808, 21.931], [7.98, 6.34, 17.831], [0.282, 6.551, 20.169], [4.178, 4.884, 18.439], [7.01, 4.522, 17.377], [3.866, 8.328, 18.199], [7.694, 9.998, 17.825], [6.68, 7.987, 17.59], [0.284, 3.055, 20.169], [3.002, 10.054, 19.971], [9.339, 0.502, 13.113], [9.669, 4.803, 20.456], [1.177, 6.896, 16.85], [9.435, 4.845, 18.286], [2.644, 10.393, 14.062], [4.206, 1.318, 18.321], [8.303, 1.308, 21.931], [1.755, 10.053, 21.556], [10.28, 8.352, 16.498], [1.03, 9.728, 17.325], [7.317, 2.387, 15.984], [9.669, 1.305, 20.455], [5.86, 1.305, 21.984], [7.004, 6.555, 21.558], [8.256, 2.836, 17.844], [3.053, 8.305, 21.93], [2.817, 6.367, 17.932], [3.053, 1.306, 21.924], [6.66, 5.487, 15.108], [8.3, 4.806, 21.928], [4.418, 4.806, 20.456], [1.868, 1.645, 17.575], [8.304, 8.305, 21.931], [8.253, 10.056, 19.974], [0.202, 4.944, 16.345], [5.532, 3.055, 20.171], [3.003, 6.555, 19.972], [5.861, 8.308, 21.982], [8.066, 2.838, 11.984], [0.28, 10.054, 20.169], [6.792, 6.464, 12.676], [4.421, 1.305, 20.453], [7.007, 10.055, 21.56], [5.532, 6.557, 20.168], [10.323, 5.008, 14.356], [2.069, 4.365, 15.119], [5.59, 7.818, 14.552], [3.631, 5.04, 15.167], [4.459, 5.52, 13.704], [5.087, 1.67, 12.261], [6.316, 3.848, 15.675], [9.22, 8.27, 18.283], [1.394, 2.831, 13.925]]}, "structure_after_r2SCAN": {"cell_angstrom": [10.5, 10.5, 27.0], "elements": "Si O Si O Si O Si Si O O O Si O Si O O O Si O O O O Si O Si O O O O Si O O O O O O Si Si Si Si Si O O O O O Si O O O O O O O O O Si O O O Si Si O O O Si O Si O O Si Si O O Hf Hf O O Hf O Hf O O O O Hf Hf O Hf O Hf O O Hf O O O O O Hf O Hf O O O O Hf O O O O Hf O O Hf O O Hf Hf O O Hf O Hf Hf O Hf O O O Hf O O O Hf O O O O O O Hf Hf O O O O Ge O Li Ge O Li", "tags": "010100001111110111111101100110010010111010000111100000100001010011010010121221122121122112221112211121211111221211112211122212121221221222121222111111111", "positions_angstrom": [[3.743, 9.258, 7.112], [1.981, 1.032, 12.43], [0.996, 9.025, 6.271], [3.765, 1.521, 10.625], [5.669, 6.847, 7.278], [3.729, 0.395, 7.326], [1.188, 6.043, 5.951], [9.689, 3.949, 5.72], [6.849, 0.691, 12.664], [1.268, 6.688, 12.749], [7.24, 5.152, 10.376], [8.694, 1.531, 9.124], [1.613, 7.783, 10.326], [1.503, 3.856, 10.578], [6.398, 7.084, 8.703], [5.784, 2.963, 14.066], [3.838, 6.533, 16.124], [5.825, 6.394, 13.904], [0.455, 4.68, 9.693], [8.714, 0.727, 10.541], [4.399, 0.673, 13.863], [1.231, 2.289, 10.289], [3.985, 4.706, 6.073], [9.366, 6.025, 12.098], [2.169, 1.085, 10.858], [5.349, 4.508, 5.147], [6.988, 3.467, 6.981], [8.448, 3.093, 9.522], [2.654, 8.862, 12.718], [10.188, 5.199, 8.386], [9.614, 4.097, 7.347], [0.152, 9.02, 11.938], [8.946, 6.193, 8.67], [3.477, 3.138, 6.311], [1.028, 4.21, 12.111], [4.702, 2.614, 8.393], [8.198, 7.157, 12.204], [9.795, 9.433, 13.236], [4.335, 2.896, 9.938], [4.295, 1.884, 7.008], [7.381, 3.582, 10.663], [2.595, 9.152, 5.963], [4.532, 5.652, 7.323], [8.241, 4.316, 5.015], [0.747, 9.041, 7.881], [3.136, 4.005, 10.237], [0.203, 5.47, 12.854], [7.981, 7.649, 10.671], [0.225, 9.133, 14.53], [8.18, 1.117, 5.976], [0.695, 7.567, 5.604], [9.844, 1.242, 7.986], [0.072, 10.287, 5.782], [0.232, 5.026, 5.134], [1.822, 10.329, 9.937], [2.716, 5.594, 5.548], [6.854, 4.629, 5.829], [5.634, 1.477, 6.196], [7.288, 1.22, 8.387], [5.79, 3.08, 10.676], [9.772, 1.103, 6.334], [8.261, 1.2, 12.053], [5.046, 8.304, 6.776], [3.22, 8.6, 8.505], [8.519, 8.406, 13.204], [7.642, 6.514, 9.572], [6.85, 6.189, 6.339], [1.778, 8.911, 9.171], [0.929, 5.877, 7.562], [10.278, 2.436, 5.536], [1.486, 8.078, 11.943], [7.044, 1.832, 6.891], [3.41, 9.722, 15.916], [2.918, 3.089, 19.887], [6.189, 1.073, 14.556], [1.67, 6.581, 21.473], [5.773, 4.836, 21.897], [9.134, 6.588, 16.193], [2.808, 10.325, 17.772], [0.523, 4.832, 21.9], [1.67, 3.083, 21.473], [6.997, 1.323, 18.187], [8.168, 3.083, 19.887], [1.349, 1.201, 14.923], [9.87, 3.054, 16.36], [9.582, 8.331, 20.369], [6.92, 3.084, 21.474], [9.012, 10.196, 16.255], [3.193, 3.144, 17.786], [0.526, 8.332, 21.894], [4.332, 8.335, 20.369], [5.447, 10.085, 20.084], [4.412, 3.795, 16.051], [0.116, 1.142, 16.498], [6.173, 10.186, 16.136], [0.525, 1.334, 21.896], [8.167, 6.587, 19.887], [9.528, 1.327, 18.283], [1.721, 4.585, 17.591], [5.049, 8.475, 16.271], [2.966, 4.837, 21.845], [7.912, 6.373, 17.742], [0.196, 6.58, 20.084], [4.098, 4.912, 18.353], [6.934, 4.558, 17.302], [3.806, 8.354, 18.125], [7.654, 10.061, 17.745], [6.623, 8.017, 17.517], [0.198, 3.084, 20.083], [2.916, 10.083, 19.886], [9.341, 0.511, 13.08], [9.583, 4.832, 20.37], [1.111, 6.923, 16.78], [9.363, 4.885, 18.206], [2.601, 10.394, 14.032], [4.133, 1.349, 18.233], [8.217, 1.337, 21.845], [1.669, 10.082, 21.47], [10.225, 8.383, 16.432], [0.963, 9.759, 17.262], [7.246, 2.42, 15.907], [9.583, 1.334, 20.369], [5.774, 1.334, 21.899], [6.918, 6.584, 21.472], [8.183, 2.878, 17.756], [2.967, 8.334, 21.844], [2.757, 6.399, 17.842], [2.966, 1.336, 21.838], [6.588, 5.515, 15.041], [8.214, 4.835, 21.842], [4.332, 4.835, 20.37], [1.789, 1.672, 17.521], [8.218, 8.334, 21.845], [8.166, 10.085, 19.888], [0.134, 4.98, 16.263], [5.446, 3.084, 20.085], [2.917, 6.584, 19.887], [5.775, 8.337, 21.896], [8.072, 2.849, 11.974], [0.194, 10.083, 20.083], [6.789, 6.501, 12.636], [4.334, 1.334, 20.368], [6.92, 10.084, 21.474], [5.446, 6.586, 20.082], [10.208, 4.999, 14.287], [1.994, 4.459, 14.975], [5.554, 7.867, 14.486], [3.568, 5.1, 15.06], [4.414, 5.588, 13.606], [5.068, 1.504, 12.156], [6.232, 3.871, 15.585], [9.164, 8.306, 18.203], [1.395, 2.825, 13.808]]}, "run_times": ["melt and quench of 2 cells with the learned potential PET-MAD, 64 runs (153 atoms): 1,897 to 5,195 s each on 4 vCPUs (AMD EPYC, Intel Xeon).", "r²SCAN relaxation, 127 runs (153 atoms): 91 to 842 s each on 16 vCPUs (AMD EPYC, Intel Xeon).", "HSE06 single point, 4 runs (153 atoms): 380 to 517 s each on 16 vCPUs (AMD EPYC)."]}